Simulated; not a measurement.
{"formula": "MoSBr", "space_group": "F-43m", "property": "electronic permittivity and Born charges", "method": {"name": "HSE06 perturbation theory, with the ions held, on the structure from r²SCAN", "program": "dft", "known_error": "In our tests of HSE06 on 19 crystals without moments, the electronic permittivity was typically 2% from the measured one, and at worst 35% too low."}, "notes": ["The indices and the reflectance, at normal incidence, hold well below the gap and above the vibrations, and the polarisability is by Clausius and Mossotti's relation.", "Tensors have x along a and y in the plane of a and b, and a Born tensor is that of the atom at its site's listed position, with a row for each direction of the field.", "The structure's stability wasn't tested in HSE06."], "caution": "Some of these results are doubtful; see the notes after them.", "structure": {"cell": {"a": 10.027}, "sites": [["Mo", "16e", 0.0976, 0.0976, 0.0976], ["S", "16e", 0.8689, 0.8689, 0.8689], ["Br", "16e", 0.3718, 0.3718, 0.3718]], "relaxed_in": "r²SCAN", "starting_structure": "a calculated one from the Materials Project"}, "values": {"electronic_permittivity": 6.99, "refractive_index": 2.64, "principal_refractive_indices": [2.643, 2.643, 2.643], "birefringence": 0.0, "reflectance_below_the_gap": 0.203, "electronic_polarisability_Å3_per_formula_unit": 10.0, "electronic_permittivity_tensor": [[6.99, 0, 0], [0, 6.99, 0], [0, 0, 6.99]], "born_charges_e": [{"site": "Mo", "mean": 0.95, "tensor": [[0.95, 0.39, 0.39], [0.39, 0.95, 0.39], [0.39, 0.39, 0.95]]}, {"site": "S", "mean": -0.03, "tensor": [[-0.03, -0.25, -0.25], [-0.25, -0.03, -0.25], [-0.25, -0.25, -0.03]]}, {"site": "Br", "mean": -0.92, "tensor": [[-0.92, 0.36, 0.36], [0.36, -0.92, 0.36], [0.36, 0.36, -0.92]]}]}, "ground_state": {"method": "r²SCAN", "program": "dft", "energy_above_hull_meV_per_atom": 0, "magnetic_order": "none"}, "notes_on_the_results": {"notes": ["Where the gap without exact exchange is narrow or closed, as it is here, HSE06's electronic permittivity can be far off.", "The remaining notes are on the crystal's structure and ground state.", "At its size, the gap in r²SCAN is typically 20 to 40% too narrow, by our tests, and can be under half the real one."]}, "run_times": {"this_property": ["HSE06 single point (12 atoms, 3×3×3 k-mesh): 15 s on 16 vCPUs (AMD EPYC).", "HSE06 DFPT permittivity and Born charges with their ground state (12 atoms, 3×3×3 k-mesh, further k-points of its own for the field's response): 43 s on 16 vCPUs (AMD EPYC).", "Together these used 15 vCPU-minutes."]}}